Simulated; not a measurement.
{"formula": "Tl6SeI4", "space_group": "P4/mnc", "property": "relaxed structure and ground state", "method": {"name": "RPBE", "program": "dft", "in_general": "The crystal is relaxed with density functional theory in a plane-wave PAW code, using RPBE, a GGA functional, with spin. DFT starts from a learned potential's guess (PET-MAD or PET-OMat) where that lies near the starting structure, and from the starting structure too where the guess goes far. A few collinear magnetic orders are tried wherever a moment survives, and the relaxation keeps the starting symmetry unless such an order lowers it. All this is at 0 K, for perfectly ordered crystals, without zero-point energy, spin–orbit coupling, a Hubbard U or long-range dispersion forces.", "caveats": ["Spin–orbit coupling, which is left out, may narrow this gap. In our tests on 202 insulators with thallium, pooled over methods from PBE and r²SCAN to hybrids and G₀W₀, it took 0.15 eV off the gap in the median, and up to 1.0."]}, "structure": {"cell": {"a": 10.304, "c": 10.461}, "sites": [["Tl", "4e", 0, 0, 0.2934], ["Tl", "8h", 0.0616, 0.2951, 0], ["Se", "2a", 0, 0, 0], ["I", "8g", 0.2104, 0.7104, 0.25]], "relaxed_in": "RPBE", "starting_structure": "a measured one from the Crystallography Open Database", "before_relaxation": {"space_group": "P4/mnc", "cell": {"a": 9.178, "c": 9.675}, "sites": [["Tl", "4e", 0, 0, 0.3054], ["Tl", "8h", 0.1095, 0.317, 0], ["Se", "2a", 0, 0, 0], ["I", "8g", 0.163, 0.663, 0.25]]}}, "values": {"volume_Å3_per_atom": 50.48, "density_g_per_cm3": 5.42, "formation_energy_eV_per_atom": -0.658, "band_gap_eV": 2.17, "least_direct_gap_eV": 2.17, "magnetic_order": "none"}, "measured": ["Measured at an unlisted temperature: a = 9.178 Å and c = 9.675 Å (Johnsen et al., Journal of the American Chemical Society, 2011; COD 4106340). The relaxed volume is 36.3% larger. In the measured cell, the relaxed fractional coordinates put the farthest atom 0.61 Å from its measured place. One Tl atom's 4 nearest I in the measured crystal lie at a mean of 3.48 Å, and in the relaxed one the same atoms lie at a mean of 3.72 Å. One Tl atom's nearest Se in the measured crystal lies at 2.95 Å, and in the relaxed one those two lie 3.07 Å apart. Either the calculation or the measurement may be at fault, since published coordinates are often much less sure than the cell."], "notes_on_the_results": {"notes": ["Relaxed Tl₆SeI₄: space group P4/mnc, 22 atoms in the primitive cell, 50.48 Å³ per atom, 5.42 g/cm³", "Neighbours: Tl1 has 1 Se at 3.07 Å and 4 I at 3.72 Å. Tl2 has 1 Se at 3.11 Å and 4 I (2 at 3.62 and 2 at 3.83 Å). Se has 6 Tl (2 at 3.07 and 4 at 3.11 Å). I has 6 Tl (2 at 3.62, 2 at 3.72 and 2 at 3.83 Å).", "DFT ends in this structure from a learned potential's guess, which lay near the starting structure.", "Formation energy: −0.658 eV per atom, from hcp Tl (space group P6_3/mmc), trigonal Se (space group P3_121) and solid I₂ (space group Cmce).", "Magnetism: no moments survive from a start with parallel spins.", "Band gap (RPBE): 2.17 eV, direct, at Γ. Spin–orbit coupling, which is left out, may narrow this gap. In our tests on 202 insulators with thallium, pooled over methods from PBE and r²SCAN to hybrids and G₀W₀, it took 0.15 eV off the gap in the median, and up to 1.0."]}, "run_times": {"this_calculation": ["RPBE single point (22 atoms, 3×3×3 k-mesh, spin-polarised): 48 s on 4 vCPUs (AMD EPYC).", "RPBE relaxation, 3 runs (22 atoms): from 6 s (3×3×3 k-mesh, 2 steps) to 30 s (36 k-points, 2 steps) on 16 vCPUs, summing to 57 s.", "RPBE single point with band energies (22 atoms, 3×3×3 k-mesh, bands at 30 k-points): 19 s on 16 vCPUs (AMD EPYC).", "RPBE single point with band energies (22 atoms, 3×3×3 k-mesh, bands at 3 k-points): 17 s on 4 vCPUs (AMD EPYC).", "Together these used 25 vCPU-minutes."]}}